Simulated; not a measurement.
{"formula": "BiTi8O7", "space_group": "Cmmm", "property": "dilute substitutional solute", "of": {"solute": "Zr"}, "method": {"name": "r²SCAN supercell, relaxed in a fixed cell and corrected for its strain", "program": "dft", "known_error": "In pure non-magnetic metals, plain r²SCAN missed 22 measured heats of solution by 0.13 eV on average and up to 0.5, 32 changes of volume by 0.6 Å³ and up to 3.8, with transition metals' the worst, and 18 bindings with a vacancy by 0.07 eV and up to 0.2, and all three heats at saturation were 0.3 to 0.7 eV too high; no compound was checked; no magnet was checked in this functional."}, "notes": ["An element's sites are numbered in the order in which the structure lists them.", "The values leave out spin–orbit coupling.", "The remaining notes are on the crystal's structure and ground state.", "Without a U, r²SCAN can turn an insulating oxide or halide with moments into a metal."], "caution": "The crystal's structure or ground state is in some doubt; see the notes after the results.", "values": {"heat_of_solution_from_its_element_eV": null, "heat_of_solution_at_saturation_eV": null, "change_of_volume_Å3_per_solute_atom": null}, "structure": {"cell": {"a": 7.791, "b": 16.871, "c": 3.021}, "sites": [["Bi", "2a", 0, 0, 0], ["Ti", "4h", 0.328, 0, 0.5], ["Ti", "4j", 0, 0.2957, 0.5], ["Ti", "8p", 0.184, 0.1713, 0], ["O", "2b", 0.5, 0, 0], ["O", "4j", 0, 0.1778, 0.5], ["O", "8q", 0.1777, 0.3795, 0.5]], "relaxed_in": "r²SCAN", "starting_structure": "a calculated one from the Materials Project"}, "ground_state": {"method": "r²SCAN", "program": "dft", "energy_above_hull_meV_per_atom": 28, "magnetic_order": "ferromagnetic", "kind_of_order_is_decided_in_this_method": false}, "notes_on_the_results": {"notes": ["One atom of Zr took the place of one of Ti or Bi or O in a ferromagnetic supercell of 64 atoms that repeats every 9.8 Å, and the atoms were relaxed in the fixed cell. Each of seven unlike sites was calculated.", "With the Zr on Ti3, a check fails. It changes the moments of atoms over 5.0 Å away by up to 0.6 μB, so the supercell has left the crystal's magnetic state. So the numbers below are only as calculated, and none counts as a value.", "Its heat of solution on Ti1 is −0.55 eV, counted from ω-Zr (space group P6/mmm, lower in r²SCAN than its usual form), so dissolving it gives off heat. By these energies the host lies above a mixture of other phases, and so can't grow in equilibrium. The conditions that those would set stand in for its growth, with a chemical potential, counted from the element at 0 K, of −0.43 eV for Ti. The heat would be −0.44 eV on Ti3, −0.05 eV on Ti2, 1.09 eV on Bi, 1.80 eV on O1, 3.46 eV on O3 and 4.67 eV on O2. At saturation the heat on Ti1 is 0.51 eV, with chemical potentials, counted from the elements at 0 K, of −1.06 eV for Zr and −0.43 eV for Ti, in equilibrium with solid Ti₅Bi₄ from Alexandria, solid Ti₈Bi₉ from the Materials Project and solid ZrTi₆Bi₆ (structure by analogy). That heat depends on how stable solid Ti₅Bi₄ and solid ZrTi₆Bi₆ really are, for which only a predicted structure was used. The higher the heat at saturation, the less dissolves. The host lies 28 meV per atom above its competing phases of other formulas, and is taken as level with them for the chemical potentials, which is a convention: setting them by the host and some of those phases could move a heat by many times that much.", "With the Zr on Ti1, relaxing moves the nearest atoms: 4 O by 0.04 Å outwards on average. The Zr ends 0.12 Å off the site, and as nearest neighbours has 4 O at 2.10 to 2.12 Å. By the cell's stress and the host's bulk modulus, each atom of Zr would swell the crystal by 5.5 Å³, or 44% of a mean atom's volume. For the fixed cell's strain, 0.01 eV has been taken off its energy there. The Zr has next to no moment. It changes the crystal's net moment by −1.61 μB.", "On Ti2 the Zr would change the volume by +5.7 Å³, has next to no moment, and has 3 O at 2.09 to 2.12 Å. On O1 it would change the volume by +13.5 Å³, ends 1.42 Å off the site, has next to no moment, and has 4 O at 2.15 Å.", "With the Zr on Bi, a check fails. It changes the moments of atoms over 5.2 Å away by up to 0.3 μB, so the supercell has left the crystal's magnetic state. With the Zr on O3, a check fails. It changes the moments of atoms over 5.0 Å away by up to 0.6 μB, so the supercell has left the crystal's magnetic state. With the Zr on O2, a check fails. It changes the moments of atoms over 5.1 Å away by up to 0.6 μB, so the supercell has left the crystal's magnetic state. That bears only on a much dearer site's figure.", "No site between the atoms was calculated. Each cell was relaxed again after the Zr had been pushed 0.3 Å off its place, so that no symmetry could hold it. That lowered the cell's energy by 3.25 eV for the lone Zr on O1, and the results above are for that form. A lower form may still have been missed. Zero-point motion and the entropy of vibrations are left out.", "The remaining notes are on the crystal's structure and ground state.", "The magnetic order is undecided, since the lowest states are too close to rank with confidence. DFT often gives a metal weak moments that the real one lacks, so this one's may not be real."]}, "run_times": {"this_property": ["Choice of a supercell: 2 s on 16 vCPUs (AMD EPYC).", "r²SCAN single point (16 atoms, 768 k-points, spin-polarised): 1.9 min on 16 vCPUs (AMD EPYC).", "r²SCAN single point, 32 runs: from 52 s (64 atoms, 3×3×3 k-mesh, spin-polarised) to 18 min (64 atoms, 192 k-points, spin-polarised) on 16 vCPUs (AMD EPYC), summing to 2.3 h.", "r²SCAN single point, 2 runs (64 atoms, 192 k-points, spin-polarised): 6.8 to 10 min each on 32 vCPUs (AMD EPYC).", "r²SCAN relaxation in a fixed cell, 24 runs (64 atoms, 3×3×3 k-mesh): from 97 s (spin-polarised, 6 steps) to 20 min (spin-polarised, 23 steps) on 16 vCPUs (AMD EPYC), summing to 2.4 h.", "Together these used 85 vCPU-hours.", "Its runs, timed or not, include those on the perfect crystal, but not any shared ones behind its elements' energies and its competing phases."]}}